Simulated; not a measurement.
{"formula": "NbO2F", "space_group": "Cc", "property": "surface energy and band edges", "of": {"face": "(1 1 -1)", "terminations": ["half a plane of OF, with NbO2 at 1.78 Å beneath it as cut", "half a plane of OF, with OF at 1.76 Å and Nb at 1.87 Å beneath it as cut"]}, "method": {"name": "r²SCAN on a slab, with HSE06 for the band edges that are marked so", "program": "dft", "known_error": "We haven't tested such a face's values against measurement."}, "notes": ["The cut leaves half of one plane on each side, and a face that ends in a whole plane can have very different values.", "The cut breaks 3.3 Nb–F (2.10 to 2.12 Å) and 3.3 Nb–O (1.87 to 1.89 Å) bonds per nm², for the two new faces together.", "The slab's two sides differ, so its energy and stress are their means, and any pair of numbers is in the order of the terminations.", "The slab is bare and stoichiometric. A learned potential (PET-OMat) chose its cut and starting positions, from which r²SCAN relaxed it, with its middle held. A reconstruction may have been missed.", "The remaining notes are on the crystal's structure and ground state.", "The gap in r²SCAN is typically 20 to 30% too narrow, by our tests."], "caution": "Some of these results are doubtful; see the notes after them.", "structure": {"cell": {"a": 9.389, "b": 5.545, "c": 5.595, "beta": 125.55}, "sites": [["Nb", "4a", 0, 0.2183, 0], ["O", "4a", 0.0391, 0.0274, 0.7668], ["O", "4a", 0.2614, 0.3016, 0.2713], ["F", "4a", 0.4859, 0.0246, 0.7671]], "relaxed_in": "r²SCAN", "starting_structure": "a calculated one from the Materials Project", "slab": {"atoms": 80, "thickness_A": 19.7, "surface_cell": {"a": 5.45, "b": 11.04, "gamma": 91.8}}}, "values": {"mean_surface_energy_J_per_m2": 0.63, "ionisation_energy_eV": null, "electron_affinity_eV": null, "mean_tensile_surface_stress_averaged_over_directions_N_per_m": -0.1, "outer_atoms_move_out_from_slab_middle_A": [{"O": 0.27, "F": -2.03}, {"O": 0.27, "F": -2.11}]}, "ground_state": {"method": "r²SCAN", "program": "dft", "energy_above_hull_meV_per_atom": 37, "magnetic_order": "none"}, "notes_on_the_results": {"notes": ["Once relaxed, the slab seems to have an electric field inside, which tilts its levels from one face to the other. So its levels are unreliable, and aren't given as values.", "Relaxing moves O atoms by up to 2.8 Å, so the values are of a face that has rearranged, and may no longer end as it was cut.", "The surface stress isn't converged with thickness: a thinner slab gives 0.3 N/m.", "The remaining notes are on the crystal's structure and ground state.", "The crystal lies 37 meV per atom above another structure of this formula, one from our own calculations in space group P3_121."]}, "run_times": {"this_property": ["The learned potential PET-OMat, first guess at the structure, which DFT may not use (8 atoms): 10 s on 4 vCPUs (AMD EPYC).", "The learned potential PET-OMat, screening and relaxations of candidate slabs, 4 runs (at most 128 atoms): from 86 s (1 face) to 5.7 min (12 faces) on 16 vCPUs, summing to 12 min.", "r²SCAN single point, 19 runs: from 15 s (48 atoms, 6 k-points, cell with vacuum) to 5.0 min (80 atoms, 60 k-points, cell with vacuum) on 16 vCPUs (AMD EPYC), summing to 34 min.", "r²SCAN single point, 3 runs: from 7 s (8 atoms, 96 k-points) to 37 s (16 atoms, 144 k-points) on 4 vCPUs (AMD EPYC), summing to 67 s.", "r²SCAN single point (16 atoms, 72 k-points): 3 s on one H100 GPU.", "r²SCAN single point (16 atoms, 56 k-points): 9 s on 4 vCPUs (AMD EPYC 9R45).", "r²SCAN single point (48 atoms, 8 k-points, cell with vacuum): 15 s on 16 vCPUs (AMD EPYC).", "r²SCAN relaxation in a fixed cell, 4 runs (cell with vacuum): from 51 s (48 atoms, 6 k-points, 10 steps) to 3.7 min (80 atoms, 12 k-points, 14 steps) on 16 vCPUs (AMD EPYC), summing to 8.8 min.", "r²SCAN single point with band energies, 2 runs (80 atoms, bands at 22 k-points, cell with vacuum): 90 s (8 k-points) and 4.2 min (60 k-points) on 16 vCPUs (AMD EPYC).", "r²SCAN single point with band energies, 2 runs (8 atoms, bands at 1 k-point): 6 s (75 k-points) and 7 s (4×4×4 k-mesh) on 4 vCPUs (AMD EPYC).", "HSE06 single point with band energies (8 atoms, 75 k-points, bands at 4 k-points): 20 s on 16 vCPUs (Intel Xeon).", "HSE06 single point, 2 runs (48 atoms, cell with vacuum): 1.7 min (6 k-points) and 2.5 min (12 k-points) on 16 vCPUs (AMD EPYC).", "r²SCAN relaxation in a fixed cell (48 atoms, 6 k-points, cell with vacuum, 14 steps): 49 s on 16 vCPUs (AMD EPYC).", "Together these used 18 vCPU-hours and 3 s of an H100.", "These runs were for 5 cuts of its faces together."]}}